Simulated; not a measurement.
{"formula": "Li2MnGeO4", "space_group": "Pmn2_1", "property": "refractive index and optical absorption", "method": {"name": "r²SCAN+U by independent particles, moved to HSE06's gap, without excitons, local fields, phonons or spin–orbit coupling", "program": "dft", "known_error": "We have no test on magnets, and in our tests on 54 other crystals with direct gaps over 1.2 eV, it missed the refractive index measured below the gap by 3% on average."}, "notes": ["In a magnet one shift for all transitions is crude, and those within an ion's own shell, which colour many such crystals, are missing.", "The onsets share the error of HSE06's gap. In our tests on eight chalcogenides of divalent manganese, HSE06 missed the measured gap by 0.3 eV on average, and was about 1 eV too narrow in the one oxide.", "The remaining notes are on the crystal's structure and ground state.", "In our tests on oxides of divalent Mn or Ni, the gap in r²SCAN with a U was mostly too narrow, by up to 1.8 eV.", "r²SCAN+U can choose the wrong magnetic order, or give one to a crystal that really has none."], "structure": {"cell": {"a": 6.464, "b": 5.446, "c": 5.057}, "sites": [["Li", "4b", 0.2497, 0.1691, 0], ["Mn", "2a", 0, 0.3235, 0.4977], ["Ge", "2a", 0, 0.6779, 0.0062], ["O", "2a", 0, 0.3666, 0.9061], ["O", "2a", 0, 0.6819, 0.3548], ["O", "4b", 0.2224, 0.8281, 0.8874]], "relaxed_in": "r²SCAN+U (U = 1.7 eV on Mn)", "starting_structure": "a calculated one from the Materials Project"}, "values": {"refractive_index_at_long_wavelengths": 1.74, "electronic_permittivity": 3.03, "refractive_index_at_589_nm": 1.77, "refractive_index_at_589_nm_by_polarisation": {"along a": 1.77, "along b": 1.76, "along c": 1.77}, "birefringence_at_long_wavelengths": 0.015, "birefringence_at_589_nm": 0.017, "abbe_number": 40, "onset_of_direct_absorption_at_1_per_μm_eV": 4.15, "onset_above_band_gap_eV": 0.17, "onset_of_direct_absorption_at_10_per_μm_eV": 6.07, "direct_absorption_at_589_nm_per_μm": 0, "efficiency_of_an_ideal_solar_cell_0.5_μm_thick_by_direct_absorption_percent": 0.0}, "ground_state": {"method": "r²SCAN+U", "program": "dft", "energy_above_hull_meV_per_atom": 0, "magnetic_order": "antiferromagnetic"}, "notes_on_the_results": {"notes": ["Every transition is moved up by 0.99 eV, which makes the least direct gap 4.00 eV, as in HSE06. That is also its band gap, to within 0.02 eV.", "The transition across r²SCAN+U's least direct gap is weak: its Kane energy 2|p|²/m is 0.21 eV, as a mean over polarisations (0.02 along a, 0.00 along b and 0.60 along c). The first transition at that point whose mean Kane energy is 1 eV or more lies 1.85 eV higher.", "Some polarisation reaches 1 per μm at 4.10 eV, and at 4.46 eV all of them do, a spread of 0.35 eV. By axis, it is first reached at 4.46 eV along a, 4.12 eV along b and 4.10 eV along c.", "Up to 11 eV, the mean ε₂, smoothed by 0.1 eV, has peaks of 1.5 at 6.9 eV and 3.6 at 8.6 eV."]}, "run_times": {"this_property": ["HSE06 single point with band energies (32 atoms, 3×3×3 k-mesh, bands at 7 k-points, spin-polarised): 99 s on 16 vCPUs (Intel Xeon 6975P-C).", "r²SCAN+U single point with independent-particle optics (32 atoms, 5×5×5 k-mesh, 221 bands, k·p interpolation between the k-points, spin-polarised): 1.9 min on 16 vCPUs (AMD EPYC).", "r²SCAN+U single point with independent-particle optics (32 atoms, 5×5×5 k-mesh, 1 k-point for the optics, 67 empty bands, spin-polarised): 58 s on 16 vCPUs (Intel Xeon).", "Together these used 73 vCPU-minutes."]}}